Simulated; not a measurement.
{"formula": "GeH2I2", "space_group": "C2/m", "property": "orbital make-up of the electronic states", "method": {"name": "r²SCAN+rVV10, with Löwdin's projections of the states", "program": "our DFT code", "known_error": "In our tests on 61 crystals, our DFT code and VASP agreed within 0.05 eV on a centre and 1 point on a share nine times in ten, but another choice of orbitals often changes a share by 10 to 60% of itself, and typically moves a centre by 0.1 eV, or by 0.3 for an early metal's d and 0.7 for a metal's p."}, "notes": ["Our DFT code projects the states on free atoms' orbitals, made orthogonal by Löwdin's method, and our own script averages over energy, so counts and shares are approximate.", "A shell's centre is the mean energy of the middle 80% of its filled states, over all its element's atoms, and its marks are the means around their 10% and 90% points. Its count includes its share of the bonds, so a formally empty shell has one too.", "Energies are from the valence-band top, and states are counted down to −12 eV, or −17 for Ge 4s, Ge 4p and I 5p. A shell may have gaps between its marks, so its centre is a mean and needn't be a level. Weight in a distant band can pull a mark far out, and the centre too.", "The shares of the highest filled and the lowest empty state are means over any states that are degenerate with them. Those within 0.3 eV can differ, since a flatter band nearby can outweigh that state.", "The rest of the states lies in shells that aren't named, such as most elements' outer s, or in no orbital, as between the atoms.", "These states are calculated without spin–orbit coupling, which would split I 5p.", "The remaining notes are on the crystal's structure and ground state.", "The gap in r²SCAN+rVV10 is typically 20 to 30% too narrow, by our tests.", "With spin–orbit coupling a gap in r²SCAN+rVV10 is usually too narrow, so it needn't be nearer the real one than the gap without."], "structure": {"cell": {"a": 7.305, "b": 4.223, "c": 9.049, "beta": 90.18}, "sites": [["Ge", "2a", 0, 0, 0], ["H", "4i", 0.0345, 0, 0.5304], ["I", "4i", 0.3329, 0, 0.8066]], "relaxed_in": "r²SCAN+rVV10", "starting_structure": "a calculated one from the Alexandria database"}, "values": {"filled_shells": {"Ge 4s": {"electrons_per_atom": 2.0, "centre_eV": -6.43, "lower_mark_eV": -9.3, "upper_mark_eV": -0.4}, "Ge 4p": {"electrons_per_atom": 1.9, "centre_eV": null, "lower_mark_eV": null, "upper_mark_eV": -2.0}, "H 1s": {"electrons_per_atom": 1.0, "centre_eV": -4.97, "lower_mark_eV": -5.0, "upper_mark_eV": -4.6}, "I 5p": {"electrons_per_atom": 5.1, "centre_eV": -1.95, "lower_mark_eV": -4.2, "upper_mark_eV": -0.6}}, "shares_within_0.3_eV_of_the_valence_band_top_percent": {"I 5p": 77, "Ge 4s": 21, "Ge 4p": 1, "the rest": 1}, "shares_within_0.3_eV_of_the_conduction_band_bottom_percent": {"Ge 4p": 74, "I 5p": 12, "the rest": 13}, "shares_of_the_highest_filled_state_percent": {"I 5p": 78, "Ge 4s": 21, "the rest": 1}, "shares_of_the_lowest_empty_state_percent": {"Ge 4p": 76, "I 5p": 8, "H 1s": 1, "the rest": 16}}, "ground_state": {"method": "r²SCAN+rVV10", "program": "our DFT code", "energy_above_hull_meV_per_atom": 19, "magnetic_order": "none"}, "notes_on_the_results": {"notes": ["Part of Ge 4p lies far down, among the s bands, which pull its lower mark down to −11.2 eV, and can pull its centre too, which comes out at −3.69 eV, so neither is given as a value."]}, "run_times": {"this_property": ["Our DFT code, r²SCAN+rVV10 single point with density of states (5 atoms, 147 k-points, 1,350-point k-mesh for the density of states): 18 s on 16 vCPUs (Intel Xeon)."]}}